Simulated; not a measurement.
{"formula": "Ti2VO5", "space_group": "C2/c", "property": "relaxed structure and formation energy", "method": {"name": "r²SCAN+U (U = 1.4 eV on Ti and 1 eV on V)", "program": "dft", "known_error": "On oxides and halides with a U in our tests, it missed measured formation enthalpies by 0.03 eV per atom and volumes by 1% on average."}, "notes": ["A learned potential took the relaxation's first steps, and DFT finished it. No distortion of lower symmetry was looked for, except any that an order of spins or orbitals brings, so the crystal may be unstable against one.", "The hull is built from a list of measured and predicted phases of these elements, in the same method. Most of those were relaxed by a learned potential and then loosely by DFT, which in a few left the potential's cell as it was.", "The energies of the metals with a U, and of O₂, F₂ and Cl₂, each have a shift that is fitted to measured formation enthalpies.", "A label such as O1 counts that element's sites, in the structure's order.", "The formation energy is relative to Ti's fitted energy, V's fitted energy and O₂'s fitted energy.", "Our list of phases has no other structure of this formula, so none was compared.", "Its gap is called direct or indirect in the zone of the magnetic cell, which is twice as large as the crystal's primitive cell and folds its bands.", "In our tests on oxides, the gap in r²SCAN with a U missed measured ones by 0.5 eV on average, and was about as often too wide as too narrow.", "r²SCAN+U can choose the wrong magnetic order, or give one to a crystal that really has none."], "values": {"formation_energy_eV_per_atom": -3.042, "energy_above_hull_meV_per_atom": 11, "band_gap_eV": 0.6, "gap_is_direct": false, "least_direct_gap_eV": 0.64, "density_g_per_cm3": 4.4, "volume_Å3_per_atom": 10.7, "magnetic_order": "antiferromagnetic", "kind_of_order_is_decided_in_this_method": true, "net_moment_μB_per_formula_unit": 0.0, "dimensions_of_bonding": 3, "is_polar": false, "nearest_neighbours_Å": {"Ti–O": 1.83, "V–O": 2.08}, "neighbours": {"Ti": "6 O at 1.83 to 2.23 Å [TiO₆ octahedron, uneven bonds, angles 75 to 105°]", "V": "6 O (2 at 2.08, 2 at 2.09 and 2 at 2.10 Å) [VO₆ octahedron, angles 81 to 99°]", "O1": "2 Ti at 2.00 Å and 2 V at 2.08 Å", "O2": "3 Ti (1 at 1.95, 1 at 2.01 and 1 at 2.23 Å) and 1 V at 2.10 Å", "O3": "2 Ti at 1.83 and 1.95 Å and 1 V at 2.09 Å"}, "shortest_distances_of_other_pairs_Å": {"Ti–Ti": 2.87, "Ti–V": 2.97, "V–V": 3.55}, "lowest_mixture_of_other_formulas": [{"formula": "TiVO3", "space_group": "R-3", "share_of_atoms": 0.625, "formation_energy_eV_per_atom": -2.905, "structure_is_from": "the Materials Project"}, {"formula": "TiO2", "space_group": "I4_1/amd", "share_of_atoms": 0.375, "formation_energy_eV_per_atom": -3.301, "structure_is_from": "the Materials Project"}], "energy_above_that_mixture_meV_per_atom": 11}, "structure": {"cell": {"a": 10.082, "b": 5.119, "c": 7.095, "beta": 110.76}, "sites": [["Ti", "8f", 0.1321, 0.4853, 0.2159], ["V", "4a", 0, 0, 0], ["O", "4e", 0, 0.2132, 0.25], ["O", "8f", 0.0845, 0.3533, 0.9427], ["O", "8f", 0.1953, 0.1714, 0.6639]], "relaxed_in": "r²SCAN+U (U = 1.4 eV on Ti and 1 eV on V)", "before_relaxation": {"source": "a calculated one from the Open Quantum Materials Database", "space_group": "C2/c", "cell": {"a": 10.094, "b": 5.125, "c": 7.106, "beta": 110.64}, "sites": [["Ti", "8f", 0.1312, 0.4844, 0.2141], ["V", "4a", 0, 0, 0], ["O", "4e", 0, 0.2107, 0.25], ["O", "8f", 0.0853, 0.3525, 0.9413], ["O", "8f", 0.1954, 0.1733, 0.6628]]}}, "notes_on_the_results": {"notes": ["The TiO₂ in the mixture lies 8 meV per atom below its usual form, which is in space group P4_2/mnm (COD 9001681).", "The relaxed crystal is itself among the listed phases, one built by analogy.", "Occupations of the d shells' natural orbitals, out of 1 for each spin, with U = 1.4 eV on Ti and 1 eV on V: Ti, majority 0.28 × 2, 0.21, 0.20, 0.15 and minority 0.28, 0.27, 0.20, 0.16, 0.15; V, majority 0.95, 0.93, 0.81, 0.18, 0.17 and minority 0.16, 0.15, 0.05 × 2, 0.04."]}, "run_times": {"relaxation_and_ground_state": ["The learned potential PET-OMat, first guess at the structure, which DFT may not use (16 atoms): 11 s on 4 vCPUs (AMD EPYC).", "r²SCAN+U single point, 3 runs (16 atoms): from 8 s (108 k-points, light settings) to 25 s (60 k-points, spin-polarised) on 4 vCPUs (AMD EPYC), summing to 55 s.", "r²SCAN+U single point, 20 runs (spin-polarised): from 6 s (16 atoms, 120 k-points, light settings) to 63 s (32 atoms, 120 k-points) on 16 vCPUs, summing to 5.9 min.", "r²SCAN+U search for the lowest filling of the orbitals (16 atoms, 15 k-points, spin-polarised, light settings): 19 s on 4 vCPUs (AMD EPYC).", "r²SCAN+U relaxation, 2 runs (spin-polarised): 2.1 min (16 atoms, 108 k-points, 7 steps) and 3.9 min (32 atoms, 60 k-points, 9 steps) on 16 vCPUs.", "r²SCAN+U single point with band energies, 3 runs (32 atoms, 120 k-points, spin-polarised): from 52 s (bands at 30 k-points) to 4.0 min (bands at 226 k-points) on 16 vCPUs (AMD EPYC), summing to 5.9 min.", "Together these used 4.8 vCPU-hours."]}}